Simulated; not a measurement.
{"formula": "NaPbClF2", "space_group": "Cmcm", "property": "refractive index and optical absorption", "method": {"name": "r²SCAN with spin–orbit coupling, by independent particles, with the shift that would give HSE06's gap without the coupling, and without excitons, local fields or phonons", "program": "dft", "known_error": "In our tests it missed 15 measured gaps of compounds of Tl, Pb or Bi by 0.4 eV on average, mostly too low, and eight refractive indices were 4% too high."}, "notes": ["Each transition is smeared by 0.1 eV, which limits how well an onset is placed.", "In our tests on five halides of Tl or Pb, HSE06's gap with the coupling was 0.4 to 1.0 eV narrower than the measured one.", "The remaining notes are on the crystal's structure and ground state.", "Without spin–orbit coupling, the gap in r²SCAN of a halide of Tl or Pb is typically about 10% too narrow.", "With spin–orbit coupling a gap in r²SCAN is usually too narrow, so it needn't be nearer the real one than the gap without."], "structure": {"cell": {"a": 5.637, "b": 12.105, "c": 5.553}, "sites": [["Na", "4c", 0, 0.0838, 0.25], ["Pb", "4c", 0, 0.3858, 0.25], ["Cl", "4c", 0, 0.7561, 0.25], ["F", "8e", 0.26, 0, 0]], "relaxed_in": "r²SCAN", "starting_structure": "a calculated one from the Open Quantum Materials Database"}, "values": {"refractive_index_at_long_wavelengths": 1.81, "electronic_permittivity": 3.28, "refractive_index_at_589_nm": 1.86, "refractive_index_at_589_nm_by_polarisation": {"along a": 1.88, "along b": 1.82, "along c": 1.87}, "birefringence_at_long_wavelengths": 0.054, "birefringence_at_589_nm": 0.063, "abbe_number": 26, "onset_of_direct_absorption_at_1_per_μm_eV": 5.2, "onset_above_band_gap_eV": 0.36, "onset_of_direct_absorption_at_10_per_μm_eV": 5.25, "direct_absorption_at_589_nm_per_μm": 0, "efficiency_of_an_ideal_solar_cell_0.5_μm_thick_by_direct_absorption_percent": 0.0}, "ground_state": {"method": "r²SCAN", "program": "dft", "energy_above_hull_meV_per_atom": 25, "magnetic_order": "none"}, "notes_on_the_results": {"notes": ["Every transition is moved up by 0.61 eV, which without the coupling would make the least direct gap 5.68 eV, as in HSE06. The coupling narrows r²SCAN's least direct gap by 0.49 eV, to 4.59 eV, which the shift makes 5.20 eV. It narrows r²SCAN's band gap by 0.48 eV, and the same change turns the 5.31 eV in HSE06 into 4.83 eV.", "Up to 12 eV, the mean ε₂, smoothed by 0.1 eV, has peaks of 5.0 at 5.5 eV, 3.5 at 6.8 eV and 4.9 at 7.9 eV.", "Without the coupling, by the same functional and shift, absorption would reach 1 per μm at 5.68 eV, which is 0.37 eV above its band gap of 5.31 eV; the index at 589 nm would be 1.83; the Abbe number would be 29.9; a film's efficiency would be 0.0%."]}, "run_times": {"this_property": ["r²SCAN single point, 2 runs (10 atoms): 9 s (48 k-points) and 19 s (200 k-points) on 4 vCPUs (Intel Xeon).", "HSE06 single point with band energies (10 atoms, 36 k-points, bands at 6 k-points): 15 s on 16 vCPUs (Intel Xeon).", "r²SCAN+SOC single point with band energies (10 atoms, 48 k-points, with a search for the band edges over many further k-points): 18 s on 16 vCPUs (Intel Xeon).", "r²SCAN+SOC single point with independent-particle optics (10 atoms, 90 k-points, 5,760-point k-mesh for the optics, 164 bands): 8.7 min on 16 vCPUs (Intel Xeon).", "r²SCAN single point with independent-particle optics (10 atoms, 90 k-points, 5,760-point k-mesh for the optics, 82 bands): 42 s on 16 vCPUs (AMD EPYC).", "r²SCAN single point with independent-particle optics (10 atoms, 96 k-points, 48-point k-mesh for the optics, 82 bands, k·p interpolation between the k-points): 68 s on 4 vCPUs (Intel Xeon).", "Together these used 2.8 vCPU-hours."]}}